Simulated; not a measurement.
{"formula": "LiYbS2", "space_group": "R-3m", "property": "dielectric response", "method": {"name": "PBEsol+U (U = 5.4 eV on Yb) perturbation theory, at 0 K", "program": "dft", "known_error": "In our tests of PBEsol on magnetic insulators, nearly all with a U, the electronic permittivity was typically 17% above the measured one (17 crystals, whose mean errors ran from 5 to 40%), and the static one typically 15% off, mostly too high, and at worst by about 43% (19, many measured at room temperature)."}, "notes": ["HSE06, or a U, can also open a gap in a crystal that is really a metal, and an insulator's response then doesn't apply to it.", "The remaining notes are on the crystal's structure and ground state.", "r²SCAN binds trivalent Yb too weakly, by about 0.6 eV for each Yb atom beyond its usual error, and divalent YbCl₂ by 0.4, in our tests against measurement. It also puts Yb's filled 4f levels too high, which narrows the gap of a compound of divalent Yb or closes it.", "r²SCAN can give a metal moments that are too large, or that the real one lacks, and can choose the wrong order."], "caution": "Some of these results are doubtful; see the notes after them.", "structure": {"cell": {"a": 3.878, "c": 18.126}, "sites": [["Li", "3a", 0, 0, 0], ["Yb", "3b", 0, 0, 0.5], ["S", "6c", 0, 0, 0.2491]], "relaxed_in": "r²SCAN", "starting_structure": "a calculated one from the Materials Project"}, "values": {"static_permittivity": null, "electronic_permittivity": null, "ionic_permittivity": null, "refractive_index": null, "principal_refractive_indices": null, "birefringence": null, "reflectance_below_the_gap": null, "electronic_polarisability_Å3_per_formula_unit": null, "static_permittivity_tensor": null, "electronic_permittivity_tensor": null, "born_charges_e": null, "infrared_active_frequencies_cm-1": null, "permittivity_that_each_adds": null, "other_optical_frequencies_cm-1": null, "highest_polar_longitudinal_frequency_cm-1": null}, "ground_state": {"method": "r²SCAN", "program": "dft", "energy_above_hull_meV_per_atom": 36, "magnetic_order": "antiferromagnetic"}, "notes_on_the_results": {"notes": ["No permittivity is given. In r²SCAN the gap is under 0.3 eV, so the crystal was relaxed again in PBEsol+U, with a U of 5.4 eV on Yb. These results are for that crystal, and the structure that is given is the one from which it began. The new cell is 3.7% smaller. In PBEsol+U the crystal has no gap, so it screens a steady field completely.", "The crystal has no gap in r²SCAN, and a separate run found one of 2.25 eV in HSE06. That gap is without spin–orbit coupling, which could narrow or close it.", "The remaining notes are on the crystal's structure and ground state.", "With an open 4f shell on Yb, the crystal may really have a gap: in our tests r²SCAN left none in NaYbS₂, to which HSE06 gave 2.2 eV."]}, "run_times": {"this_property": ["PBEsol+U single point, 4 runs (8 atoms, spin-polarised): from 7 s to 1.9 min (both of those: 36 k-points, light settings) on 4 vCPUs (AMD EPYC), summing to 2.6 min.", "PBEsol+U single point (8 atoms, 640 k-points, spin-polarised): 20 s on 16 vCPUs (AMD EPYC).", "PBEsol+U search for the lowest filling of the orbitals, 2 runs (8 atoms, 16 k-points, spin-polarised, light settings): 11 to 28 s each on 4 vCPUs (AMD EPYC).", "PBEsol+U relaxation (8 atoms, 270 k-points, spin-polarised, 5 steps): 35 s on 16 vCPUs (AMD EPYC).", "PBEsol+U single point with band energies, 2 runs (8 atoms, 640 k-points, spin-polarised): 14 s (bands at 28 k-points) and 35 s (bands at 414 k-points) on 16 vCPUs.", "Together these used 41 vCPU-minutes."]}}